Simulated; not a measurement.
{"subject": "Diffusion of one Cu adatom on Al(111) with Mo in a quarter of its top layer", "series": ["Adatoms on Al(111) with Mo in a quarter of its top layer, in which the adatom changes", "Cu adatoms on Al(111), with a solute in a quarter of its top layer, in which the solute changes"], "substrate": "The cell has Al₆₀Mo₄ and one adatom, in 11.35 × 11.35 Å at 60°, and is 22.5 Å high. It was cut from the fcc crystal (a = 4.014 Å in PBEsol), with close-packed rows along x, and its lowest 32 atoms are held. The added element's arrangement is a chosen model, p(2×2), and wasn't compared with others, such as mixed, clustered or misfitted ones. The clean slab was relaxed in each semilocal method, also from one random shake, which found nothing lower by over 0.02 eV. No other reconstruction was tried, whatever the real face does.", "method": {"PBEsol": "Plane-wave PAW in the DFT code, with a cutoff of 420 eV (the middle of a smooth one), 3 × 3 k-points centred on Γ, Gaussian smearing of 0.15 eV extrapolated to zero, and a dipole correction. Sites and saddles were run without spin, unless a test of each found a lower magnetic state. Each site and saddle is converged to 0.03 eV/Å on DFT's own forces, and each saddle's DFT curvature along its path is negative or nearly zero, unless a doubt says otherwise. Forces had an SCF tolerance of 1e-6 eV an atom, which is looser than the default. Each energy had the default, and the program's search for lower electronic states. In a magnetic slab that search keeps the order of the slab's moments.", "r²SCAN+rVV10": "Converged in the same way at its own lattice constant (-0.6%), with a cutoff of 450 eV. Its points began at PBEsol's, and it had no search of its own for other sites or paths.", "RPBE": "Converged in the same way at its own lattice constant (+1.3%), with a cutoff of 420 eV. Its points began at PBEsol's, and it had no search of its own for other sites or paths.", "search": "The learned potential PET-MAD-S v1.6.0, corrected to this case's 23 PBEsol points, proposed the structures. From 9 unlike places it found 4 sites and traced 5 paths between sites, and 3 exchanges with one surface atom, of which DFT followed the lowest if it came within about 0.6 eV of the hops. Every energy here is DFT's, but which sites a saddle joins, and the stability of each point in other directions, rest on that corrected potential.", "left_out": "The energies have no zero-point or thermal part, and no spin–orbit coupling. The cell is neutral, and the surface has no defects but those named."}, "known_errors": ["No measurement on a strained, capped, alloyed or partly covered metal was compared. Against 87 measured barriers on flat faces, mostly of metals, r²SCAN+rVV10's median error is 26% (0.08 eV), more often too high than too low, which misses our mark of 20%. Between cases that share an adatom or a substrate and differ by over 0.1 eV, it has the right order in 169 of 186 pairs, with a mean error of 47% of the mean difference. The measurements have errors too, and those of different laboratories sometimes differ severalfold. On the 67 that all three have, the median errors are 25% in r²SCAN+rVV10, 26% in PBEsol and 19% in RPBE.", "Against 26 measured adsorption energies of metal atoms, nearly all on metals, r²SCAN+rVV10's median error is 26% (0.53 eV; always guessing the measured median gives 15%), and it binds too strongly in 21. That misses our mark of 10%.", "A harder search from other starts, begun on another potential, was made for 24 random cases of this sort. It changed none of 31 barriers by over 0.03 eV, and 2 more had a value in only one of the searches. Rearranged structures are only met by chance, and it met one over 0.1 eV below the usual search's lowest in 1 of those cases. In one its lowest site was 1.6 eV (20%) higher.", "In 15 random cases on flat metals, two more layers with a finer k-mesh and more vacuum changed barriers by a mean of 0.01 eV (2% of their mean size) and at most 0.03 eV, and adsorption energies by a mean of 0.04 eV (1% or less of their mean size) and at most 0.14 eV. In 1 case the larger cell gave no barrier. In one more the two cells' lowest sites were unlike structures, 2.8 eV apart.", "In 11 random cases on flat metals, a wider cell changed barriers by a mean of 0.01 eV (3% of their mean size) and at most 0.07 eV, and adsorption energies by a mean of 0.04 eV (1% of their mean size) and at most 0.11 eV. In one more the two cells' lowest sites were unlike structures, 1.1 eV apart."], "meanings": "An adsorption energy is from the clean slab and the free atom, and is negative where the atom binds. A barrier for hopping is the highest saddle on the lowest route that was found from the adatom's lowest site to a copy of it, less that site's energy. A structure counts as rearranged, and not as a site, if an atom of the slab has left its place, or if the adatom lies over 2 Å below where it would touch the slab from above (by covalent radii). In an exchange the adatom takes a surface atom's place, and that atom becomes the adatom. Its barrier also counts from the lowest site.", "doubts": ["Some of these results are doubtful; see the notes after them."], "energies_eV": {"barrier for hopping, in the easiest direction": {"PBEsol": 0.282, "r²SCAN+rVV10": 0.24, "RPBE": 0.234}, "barrier for exchange with a surface atom": {"PBEsol": 0.169, "r²SCAN+rVV10": 0.39, "RPBE": 0.319}, "adsorption energy": {"PBEsol": -3.195, "r²SCAN+rVV10": -3.065, "RPBE": -2.437}, "adsorption energy in the rearranged structure": {"PBEsol": -3.522}}, "agreement_between_methods": ["The barrier for hopping spans 0.048 eV among these 3 methods, or 19% of their mean size.", "The adsorption energy spans 0.758 eV among these 3 methods, or 26% of their mean size.", "Of the easiest hop and exchange, the easiest hop is lower in r²SCAN+rVV10 and RPBE, while exchange is lower in PBEsol.", "They agree on the sign of each energy that more than one of them gives."], "rates_per_second": {"about": "At 25, 100, 250 and 400 °C, for crossing one copy of that saddle from the site that its barrier counts from, by transition-state theory with no tunnelling or recrossing. Every method takes PBEsol's prefactors, which treat the adatom alone, on a held slab, as a quantum harmonic oscillator. The prefactors haven't been checked against measurements, and an error of 0.1 eV in a barrier changes a rate 49-fold at 25 °C and 5.6-fold at 400 °C.", "hopping, in the easiest direction": {"prefactor": "2.0e12, 2.0e12, 2.0e12, 2.0e12 (from vibrations of 2.6, 3.1 and 5.1 THz at the site, and 4.2 and 5.0 THz across the saddle)", "PBEsol": "3.4e7, 3.0e8, 3.8e9, 1.5e10", "r²SCAN+rVV10": "1.7e8, 1.1e9, 9.6e9, 3.1e10", "RPBE": "2.2e8, 1.4e9, 1.1e10, 3.5e10", "fastest_over_slowest": "6.5, 4.4, 2.9, 2.3"}, "exchange with a surface atom": {"prefactor": "2.0e12, 2.0e12, 2.0e12, 2.0e12 (assumed to be that for hopping in the easiest direction, so these rates may be tenfold off or more)", "note": "The barrier is under 3 kT from 400 °C in PBEsol. The motion is then no longer by separate hops, and the rate is only a scale.", "PBEsol": "2.7e9, 1.0e10, 4.6e10, 1.1e11", "r²SCAN+rVV10": "5.0e5, 1.1e7, 3.4e8, 2.4e9", "RPBE": "7.9e6, 9.6e7, 1.7e9, 8.0e9", "fastest_over_slowest": "5.4e3, 9.7e2, 1.3e2, 45"}}, "routes_in_PBEsol": {"barrier for hopping, in the easiest direction": "Routes of this height span the whole plane. On the corrected potential one of them has 4 moves, of 1.4, 1.4, 1.9 and 1.9 Å, and advances by (5.7, 0.0) Å.", "barrier for exchange with a surface atom": "On the corrected potential the Al atom that is pushed out ends 3.0 Å from where the adatom was."}, "sites_and_saddles_in_PBEsol": {"lowest site": {"place": "0.3 Å from an hcp hollow (above an atom of the second layer)", "nearest_neighbours_A": "1 Mo at 2.45, 2 Al at 2.46", "height_over_the_clean_slab's_outermost_atom_A": 1.58, "most_displaced_atom_of_the_slab": "Mo, by 0.17 Å", "adatom's_Bader_charge_e": -0.72, "adatom's_Hirshfeld_moment_muB": 0.0, "change_in_the_work_function_eV": -0.05, "atoms_around_the_adatom_A": "Cu 0.00 0.00 0.00; Mo 0.00 -1.55 -1.89; Al -1.49 1.12 -1.60; Al 1.49 1.12 -1.60; Al -2.83 -1.37 -1.59; Al 2.83 -1.37 -1.59; Al 0.00 0.25 -3.89; Al 0.00 3.56 -1.58"}, "saddle of the hop": {"energy_over_the_lowest_site_eV": 0.282, "place": "a bridge", "nearest_neighbours_A": "2 Al at 2.32, 1 Al at 2.71, 1 Mo at 3.08", "height_over_the_clean_slab's_outermost_atom_A": 1.59, "most_displaced_atom_of_the_slab": "Al, by 0.22 Å", "adatom's_Bader_charge_e": -0.89, "adatom's_Hirshfeld_moment_muB": 0.0, "change_in_the_work_function_eV": -0.03, "adatom's_rough_share_of_the_motion_along_the_path": 0.94, "atoms_around_the_adatom_A": "Cu 0.00 0.00 0.00; Al -1.58 -0.05 -1.71; Al 1.58 -0.05 -1.71; Al 0.00 2.33 -1.39; Mo 0.00 -2.46 -1.85; Al 0.00 -0.84 -3.92; Al -2.86 -2.50 -1.59; Al 2.86 -2.50 -1.59"}, "saddle of the exchange": {"energy_over_the_lowest_site_eV": 0.169, "nearest_neighbours_A": "1 Al at 2.31, 1 Mo at 2.44, 1 Al at 2.44, 1 Al at 2.55", "height_over_the_clean_slab's_outermost_atom_A": 0.36, "most_displaced_atom_of_the_slab": "Al, by 1.47 Å, with its neighbours 1 Cu at 2.31, 1 Mo at 2.50 Å", "adatom's_Bader_charge_e": -1.25, "adatom's_Hirshfeld_moment_muB": 0.0, "change_in_the_work_function_eV": 0.04, "adatom's_rough_share_of_the_motion_along_the_path": 0.66, "atoms_around_the_adatom_A": "Cu 0.00 0.00 0.00; Al -1.02 -1.94 0.71; Mo 1.47 1.76 -0.84; Al -1.98 1.40 -0.32; Al 2.32 -1.01 -0.35; Al -0.40 0.58 -2.55; Al 0.91 -1.90 -2.75; Al -3.37 -1.12 -0.43; Al 0.93 -3.54 -0.41; Al -1.84 -1.91 -2.60; Al 2.40 0.48 -2.81; Al -0.46 3.83 -0.44; Al 3.96 1.36 -0.20"}, "end of the exchange": {"nearest_neighbours_A": "1 Al at 2.43, 1 Al at 2.53, 1 Al at 2.56, 2 Al at 2.63, 1 Al at 2.75, 1 Al at 2.79, 1 Mo at 2.80, 1 Al at 2.99, 1 Mo at 3.13", "height_over_the_clean_slab's_outermost_atom_A": -0.4, "most_displaced_atom_of_the_slab": "Al, by 2.02 Å, with its neighbours 1 Cu at 2.43, 1 Mo at 2.53 Å", "place": "in the place of the atom that it pushed out", "adatom's_Bader_charge_e": -1.23, "adatom's_Hirshfeld_moment_muB": 0.0, "change_in_the_work_function_eV": -0.01, "atoms_around_the_adatom_A": "Cu 0.00 0.00 0.00; Al -0.84 -1.14 1.98; Al -0.13 1.58 -1.98; Al 1.28 -0.91 -2.02; Al 2.60 -0.08 0.40; Al -1.55 -0.93 -1.92; Al -1.49 2.27 0.41; Al 1.20 -2.49 0.36; Mo 1.34 2.45 0.06; Al -2.97 -0.13 0.37; Mo -1.63 -2.66 0.12; Al 2.72 1.56 -1.98; Al -2.97 1.53 -1.96; Al -0.15 -3.38 -1.96"}, "other site 1": {"energy_over_the_lowest_site_eV": 0.019, "place": "0.2 Å from an fcc hollow (above no atom of the second layer)", "nearest_neighbours_A": "1 Mo at 2.44, 2 Al at 2.47", "height_over_the_clean_slab's_outermost_atom_A": 1.64, "most_displaced_atom_of_the_slab": "Mo, by 0.08 Å", "adatom's_Bader_charge_e": -0.71, "adatom's_Hirshfeld_moment_muB": 0.0, "change_in_the_work_function_eV": -0.06, "atoms_around_the_adatom_A": "Cu 0.00 0.00 0.00; Mo -1.28 -0.73 -1.95; Al 1.70 -0.69 -1.65; Al 0.25 1.82 -1.64; Al 0.19 -3.15 -1.63; Al -2.63 1.75 -1.63; Al 3.06 1.77 -1.64"}}, "clean_surface": {"work_function_eV": {"PBEsol": 4.23, "r²SCAN+rVV10": 4.25, "RPBE": 4.04}, "top_layer's_d_band_centre_from_the_Fermi_level_eV": {"PBEsol": {"Mo": -0.06}}, "largest_Hirshfeld_moment_of_an_atom_muB": {"PBEsol": 0.0, "r²SCAN+rVV10": 0.5, "RPBE": 0.0}}, "free_atom": {"moment_muB": {"PBEsol": 1.0, "r²SCAN+rVV10": 1.0, "RPBE": 1.0}}, "notes_on_the_results": {"doubts": ["The search met a structure in which the atom has gone beneath the surface, or displaced or reacted with its atoms, and which is 0.33 eV lower in PBEsol. So any barriers are those of a metastable adatom. In PBEsol that structure is the exchange's end.", "At the saddle of the exchange an atom far from the adatom has moved by 0.4 Å, so its energy probably depends on the cell's size.", "The clean slab is magnetic in r²SCAN+rVV10 (up to 0.50 μB on an atom), but not in PBEsol and RPBE. That magnetism may be an error of the functional, which its values then carry."]}, "run_times": ["r²SCAN+rVV10 relaxation of a bulk metal in the DFT code (1 atoms): 7 s on 8 vCPUs (AMD EPYC).", "r²SCAN+rVV10 relaxation of a clean slab (64 atoms): 307 s on 16 vCPUs (AMD EPYC).", "PBEsol relaxation of a bulk metal in the DFT code (1 atoms): 5 s on 8 vCPUs (AMD EPYC).", "PBEsol relaxation of a clean slab, 2 runs (64 atoms): 10 to 16 s each on one H100.", "search for sites and paths on the learned potential PET-MAD-S v1.6.0 (65 atoms): 249 s on 8 vCPUs (AMD EPYC).", "PBEsol single points that steer the search in the DFT code, 3 runs (65 atoms): 13 to 22 s each on one H100.", "search for sites and paths on the learned potential PET-MAD-S v1.6.0, corrected to the DFT points so far, 3 runs (65 atoms): 249 to 407 s each on 8 vCPUs (AMD EPYC, Intel Xeon).", "PBEsol points that settle a minimum, and its search for lower states, in the DFT code, 3 runs (65 atoms): 27 to 37 s each on one H100.", "PBEsol points that settle a saddle, and its search for lower states, in the DFT code, 2 runs (65 atoms): 28 to 50 s each on one H100.", "PBEsol single point of a clean slab, with the search for lower states, in the DFT code (64 atoms): 19 s on one H100.", "PBEsol states of a free atom in the DFT code (1 atoms): 11 s on 8 vCPUs (AMD EPYC).", "PBEsol single points for the adatom's vibrations in the DFT code, 2 runs (65 atoms): 17 to 18 s each on one H100.", "r²SCAN+rVV10 single point of a clean slab, with the search for lower states, in the DFT code (64 atoms): 26 s on one H100.", "r²SCAN+rVV10 states of a free atom in the DFT code (1 atoms): 31 s on 8 vCPUs (AMD EPYC).", "r²SCAN+rVV10 points that settle a minimum, and its search for lower states, in the DFT code, 2 runs (65 atoms): 34 to 48 s each on one H100.", "r²SCAN+rVV10 points that settle a saddle, and its search for lower states, in the DFT code, 2 runs (65 atoms): 38 to 68 s each on one H100.", "RPBE relaxation of a bulk metal in the DFT code (1 atoms): 6 s on 8 vCPUs (AMD EPYC).", "RPBE relaxation of a clean slab, 2 runs (64 atoms): 21 to 25 s each on one H100.", "RPBE single point of a clean slab, with the search for lower states, in the DFT code (64 atoms): 15 s on one H100.", "RPBE states of a free atom in the DFT code (1 atoms): 11 s on 8 vCPUs (AMD EPYC).", "RPBE points that settle a minimum, and its search for lower states, in the DFT code, 2 runs (65 atoms): 24 to 45 s each on one H100.", "RPBE points that settle a saddle, and its search for lower states, in the DFT code, 2 runs (65 atoms): 33 to 34 s each on one H100."]}